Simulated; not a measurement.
{"formula": "Co5GaAl2B2", "space_group": "P4/mbm", "property": "vacancy", "of": {"defect": "Al vacancy", "ends_as": "Ga on Al's site beside a vacancy of Ga", "charge": 0}, "method": {"name": "r²SCAN supercell, relaxed in a fixed cell", "program": "dft", "known_error": "In 25 pure metals the vacancy's energy was 0.3 eV from the measured one on average and up to 1.1 eV off; no alloy or metallic compound was checked, and of magnetic compounds only two oxides, whose O vacancies were 0.3 and 0.9 eV too high."}, "notes": ["It is in an antiferromagnetic supercell of 80 atoms that repeats every 10.2 Å.", "In the compound the chemical potential of Al is at most its element's, and wherever it is lower, the vacancy costs less by as much.", "The remaining notes are on the crystal's structure and ground state.", "r²SCAN puts the magnetic metals Cr, Fe and Co too low in energy beside many of their compounds, so one that has been made can seem unstable, most of all where that element is among its competing phases."], "caution": "The crystal's structure or ground state is in some doubt; see the notes after the results.", "structure": {"cell": {"a": 8.484, "c": 2.789}, "sites": [["Co", "2c", 0, 0.5, 0.5], ["Co", "8j", 0.0721, 0.2172, 0.5], ["Ga", "2a", 0, 0, 0], ["Al", "4g", 0.175, 0.675, 0], ["B", "4g", 0.3762, 0.8762, 0]], "relaxed_in": "r²SCAN", "starting_structure": "a calculated one from the Alexandria database"}, "values": {"formation_energy_with_its_atom_put_in_its_element_eV": 3.03, "the_same_with_no_atom_moved_eV": 3.28, "element_as": "fcc Al (space group Fm-3m)", "change_of_net_moment_muB": 0.0}, "ground_state": {"method": "r²SCAN", "program": "dft", "energy_above_hull_meV_per_atom": 18, "magnetic_order": "antiferromagnetic"}, "notes_on_the_results": {"notes": ["Relaxing moves the nearest atoms: 3 B by 0.02 Å outwards; 10 Co by under 0.01 Å on average; 2 Al by under 0.01 Å. One Ga atom moves into the empty site and leaves its own, so the defect is an antisite beside a vacancy of Ga. The distances that shorten by 0.4 Å or more, to under 3.6 Å, are 2 Co–Ga from 4.47 to 2.55 Å, 2 Co–Ga from 4.57 to 2.61 Å, 2 Co–Ga from 5.59 to 2.79 Å, 2 Al–Ga from 4.19 to 2.79 Å, 1 B–Ga from 3.36 to 2.40 Å, 1 B–Ga from 3.36 to 2.55 Å and 2 more, which may include new bonds.", "A learned potential (PET-OMat) gave DFT its first guess, and found no other low minimum by pushing the atoms around this vacancy. The potential also relaxed nearby atoms of other elements into the empty site. Only its lowest result was a further starting structure for DFT, with one Ga moved in from 3.1 Å away. That led to the lowest form. A form with the site still empty could persist behind a barrier, which wasn't calculated. Such a search can miss a still lower form. Also relaxed: the same site from its first guess, 0.10 eV higher (its largest move is Al's 0.11 Å).", "The remaining notes are on the crystal's structure and ground state.", "DFT often gives a metal weak moments that the real one lacks, so this one's may not be real."]}, "run_times": {"this_property": ["The learned potential PET-OMat, relaxations of a supercell with a vacancy (79 atoms, 1 defect position): 33 s on 16 vCPUs (AMD EPYC).", "r²SCAN relaxation in a fixed cell (79 atoms, 3×3×3 k-mesh, spin-polarised, 4 steps): 3.0 min on 16 vCPUs (Intel Xeon).", "r²SCAN single point, 3 runs (spin-polarised): from 38 s (20 atoms, 768 k-points) to 5.0 min (79 atoms, 192 k-points) on 16 vCPUs (AMD EPYC), summing to 6.5 min.", "r²SCAN single point (20 atoms, 108 k-points, spin-polarised): 32 s on 4 vCPUs (AMD EPYC).", "r²SCAN relaxation in a fixed cell, 2 runs (3×3×3 k-mesh, spin-polarised, 4 steps): 3.9 min (80 atoms) and 5.8 min (79 atoms) on 16 vCPUs (Intel Xeon).", "r²SCAN single point (79 atoms, 192 k-points, spin-polarised): 5.5 min on 32 vCPUs (Intel Xeon).", "r²SCAN single point (79 atoms, 3×3×3 k-mesh, spin-polarised): 2.9 min on 16 vCPUs (Intel Xeon).", "Together these used 9.0 vCPU-hours.", "Its runs, timed or not, include those on the perfect crystal, but not any shared ones behind its element's energy.", "Besides those, the learned potential PET-OMat, relaxations with an atom of another element moved into the empty site: 17 min on 16 vCPUs (AMD EPYC), for 64 vacancies at once."]}}